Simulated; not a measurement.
{"formula": "NH4CsF2", "space_group": "Pnma", "property": "point defect", "of": {"defect": "Cs vacancy"}, "method": {"name": "r²SCAN supercell at one k-point, searched from several starting structures in PBEsol, corrected for its size, and set against HSE06's band edges", "program": "VASP 6.6.1, with our DFT code for the band edges and the permittivity, and pydefect 0.10.1 for the correction"}, "notes": ["Charges from +1 to −1 were calculated, in a supercell of 128 atoms whose images lie 11.0 Å apart. There, at one mean-value k-point, away from Γ, VASP relaxed six defect structures with PBEsol, and then, with r²SCAN, the best at each charge that the defect held. A relaxation stops, often at its first step in the second functional, once it is predicted to gain under 4 meV more in the first or 8 meV in the second, and that gain is counted. One that runs out of steps may have up to 50 meV left. The size correction (after Kumagai and Oba) uses a static permittivity of 6.5 to 9.2 by axis.", "The remaining notes are on the crystal's structure and ground state.", "The gap in r²SCAN is typically 20 to 30% too narrow, by our tests."], "caution": "Some of these results are doubtful; see the notes after them.", "structure": {"cell": {"a": 7.189, "b": 4.139, "c": 13.622}, "sites": [["Cs", "4c", 0.1084, 0.25, 0.1444], ["N", "4c", 0.3574, 0.25, 0.8934], ["H", "4c", 0.2658, 0.25, 0.8331], ["H", "4c", 0.4895, 0.25, 0.8639], ["H", "8d", 0.1698, 0.545, 0.4361], ["F", "4c", 0.1365, 0.25, 0.7398], ["F", "4c", 0.2593, 0.25, 0.4984]], "relaxed_in": "r²SCAN", "starting_structure": "a calculated one from the Materials Project"}, "values": {"host_band_gap_eV": 7.72, "stable_charges": [-1], "further_charges_may_be_stable": true, "transition_levels": [], "formation_energy_with_fermi_level_at_valence_band_top_eV": {"-1": 5.61}, "formation_energy_with_fermi_level_in_mid_gap_eV": 1.75, "growth_for_these_energies": {"chemical_potentials_from_elements_at_0_K_eV": {"Cs": -2.11}, "in_equilibrium_with": ["N₂ gas at 1000 K and 1 bar", "solid NH₄F from the Materials Project", "solid CsHF₂ from the Materials Project"]}, "opposite_growth": {"chemical_potentials_from_elements_at_0_K_eV": {"Cs": -2.0}, "in_equilibrium_with": ["N₂ gas at 1000 K and 1 bar", "solid CsF from the Materials Project", "solid CsHF₂ from the Materials Project"], "adds_to_formation_energy_eV": 0.11}}, "ground_state": {"method": "r²SCAN", "program": "our DFT code", "energy_above_hull_meV_per_atom": 0, "magnetic_order": "none"}, "notes_on_the_results": {"notes": ["Aligned by the mean electrostatic potential, HSE06's valence-band top lies 0.97 eV below r²SCAN's, and its conduction-band bottom 0.28 eV above r²SCAN's, whose gap is 6.46 eV with the supercell's settings. Unless it is said below, a deep level stays put while those edges move, so its depth changes by that edge's shift.", "It isn't known whether the defect can turn positive.", "At a charge of −1, its 7 nearest F (at first 3.02 to 3.18 Å away) move by 0.2 to 0.4 Å outwards, and its 10 nearest H (at first 3.36 to 3.56 Å away) move by under 0.05 Å on average. At a charge of 0 the defect has the localised hole. 76% of its orbital is on one F, with 23% on another F nearby. The first F's 3 bonds to Cs, of 2.96 to 3.09 Å, lengthen by between 0.12 and 2.71 Å. The F moves 2.92 Å relative to those neighbours.", "By these energies the crystal can't form from F₂, H₂ and N₂ at 1000 K and 1 bar (−1.09 eV for F, −0.71 eV for H and −1.03 eV for N), so the growth that needs the least of those gases is taken, whether or not it is the best.", "The following capture's numbers are only for information, and aren't settled, since the energy of one of its two charges isn't. At a charge of 0 the defect can capture an electron from the conduction-band bottom, which frees 5.29 eV. The atoms then rearrange, by 14.5 amu^½ Å in mass-weighted distance, and give 3.73 eV to phonons, so the emission peaks at 1.56 eV. Of that relaxation, 0.54 eV is the correction for the cell's size, mostly for the ions' polarisation beyond it. The motion and its forces are only those within the cell. An atom moves by 1.5 Å or more, so that distance is too long if a like site lies nearer. By the forces that set off that motion, the phonons' mean energy is 56 meV, and so the Huang–Rhys factor is 66. That makes the band 1.08 eV wide at half its height in the cold, and 1.21 eV at 300 K. The two states' parabolas cross 0.16 eV up, which is the classical barrier to capture without light. Any error in HSE06's gap passes into these energies.", "A hole traps itself beside it by 2.43 eV, and in the perfect crystal by 2.64 eV, so the defect hardly binds it, and the energy and levels at a charge of 0 aren't counted.", "These numbers aren't settled, and are only for information. With the Fermi level at the valence-band top, the formation energy came out at 3.17 eV at a charge of 0. A localised carrier's energy is from an orbital of the distorted cell without it, and moves with its band edge from r²SCAN to HSE06. Counted from the valence-band top, the runs put the level (0/−1) at 2.43 eV.", "With the Fermi level less than 2.11 eV below the conduction-band bottom its energy is below zero, so it would form until it had pushed the Fermi level back.", "HSE06 often makes so wide a gap too narrow, by a few tenths of an eV or, in the widest, by over 2 eV, so levels may lie further from one edge or both than is given, and one just inside the true gap may be missed. The edges' error also passes into the formation energies of charged states, and of those with a shallow or localised carrier."], "on_the_method": {"known_error": "This sort of defect wasn't checked systematically, but donors' levels deeper than 0.1 eV were 0.4 eV from measured ones on average, and anion vacancies' 0.6 eV; formation energies were 0.5 eV off for Schottky and Frenkel pairs, nearly all in halides, and a like calculation of neutral oxygen vacancies was 0.8 eV off."}}, "run_times": {"this_property": ["Our DFT code, r²SCAN single point (32 atoms, 24 k-points): 13 s on 4 vCPUs (AMD EPYC).", "Our DFT code, r²SCAN single point (32 atoms, 96 k-points): 8 s on 16 vCPUs (AMD EPYC).", "Our DFT code, HSE06 single point with band energies (32 atoms, 18 k-points, bands at 1 k-point): 39 s on 16 vCPUs (AMD EPYC).", "Our DFT code, r²SCAN single point with band energies (32 atoms, 48 k-points, bands at 4 k-points): 22 s on 4 vCPUs (AMD EPYC).", "Our DFT code, r²SCAN DFPT Γ-point phonons, permittivity and Born charges with their ground state (32 atoms, 24 k-points, further k-points of its own for the field's response): 57 s on 16 vCPUs (AMD EPYC).", "pydefect, finite-size charge corrections, 15 runs: 2 to 5 s each on 4 vCPUs (AMD EPYC), summing to 42 s.", "Its runs, timed or not, include those on the perfect crystal, and any on an element, but not those behind its hull of competing phases."]}}